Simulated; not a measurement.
{"series": "Core levels of the products of the adsorption of the disubstituted silanes, SiH2X2, on bare Si(100), with buckled dimers (p(2×2))", "what_changes": "the group X", "about": "These values are gathered from the members' own records, and the series may have further members that aren't given here. A pair of members is compared in the methods that have both. The methods disagree on it if two put it in opposite orders, each by more than any stated margin, and it's otherwise too close to tell if one is within that margin. Signs are counted likewise. A percentage is null where the mean size is within the margin. Agreement between methods doesn't show that they're right.", "quantities": [{"quantity": "Si 2p3/2 binding energy from the clean face's vacuum level, in eV", "methods_and_checks": ["Plane-wave PAW DFT in VASP 6.6.1, as the difference of total energies with and without a core hole, corrected on a surface for the hole's periodic images. Each functional takes the same structure, which r²SCAN+rVV10 in our DFT code relaxed, mostly from a learned potential's proposal. Each element's binding energies are tied to one measured line, so the functionals' agreement on their size shows little, and it's their changes between members that test them. The runs have a frozen core, and on our test molecules r²SCAN's 2p shifts of Al, Si, P and S were on average 6 to 7% larger than all-electron PySCF's, by up to 0.6 eV, and some metals' were off by as large a share or more. A small shift whose initial- and final-state parts nearly cancel can be off by a larger one. A member with unlike atoms of an element gives the sort that its note names. Unless the quantity names an element, that atom can be of another element from one member to the next, as the one that binds comes first. Outside metals each face has its own zero, its vacuum level, so a change of binding energy between faces includes that of their potentials, and spectra wouldn't show it as it stands. Members can differ in their site and coverage, and their own records have the known errors."], "members": [{"member": "SiH2Cl2", "note": "2p3/2 of Si in ClH2Si, bonded to 2 H and Cl, and to Si of the surface; its sort is unchecked against measurements", "r²SCAN": 106.03, "HSE06": 106.06, "PBEsol": 105.91}, {"member": "SiH2I2", "note": "2p3/2 of Si in H2ISi, bonded to 2 H and I, and to Si of the surface; its own record has a doubt; its sort is unchecked against measurements. Its energy was slow to settle, probably as electrons drifted into a level that the hole pulls down, so every functional's value may include some or all of that transfer.", "r²SCAN": 106.06, "HSE06": 106.15, "PBEsol": 105.94}, {"member": "SiH2(NEt2)2", "note": "2p3/2 of Si in C4H12NSi, bonded to 2 H and N, and to Si of the surface; its sort is unchecked against measurements", "r²SCAN": 106.16, "HSE06": 106.2, "PBEsol": 106.05}, {"member": "SiH2(NHtBu)2", "note": "2p3/2 of Si in C8H21N2Si, bonded to H and 2 N, and to Si of the surface; its sort is unchecked against measurements", "r²SCAN": 106.21, "HSE06": 106.25, "PBEsol": 106.08}], "agreement": {"margin": 0.1, "all methods": {"on_each_member's_sign": {"agree": 4, "disagree": 0}, "on_each_pair's_order": {"agree": 2, "disagree": 0, "too_close_to_tell": 4}}, "HSE06 against r²SCAN": {"on_each_member's_sign": {"agree": 4, "disagree": 0}, "on_each_pair's_order": {"agree": 2, "disagree": 0, "too_close_to_tell": 4}, "mean_difference": 0.05, "mean_absolute_difference_as_percent_of_the_mean_size": 0.0, "mean_absolute_difference_in_changes_between_members_as_percent_of_their_mean_size": 28.1}, "PBEsol against r²SCAN": {"on_each_member's_sign": {"agree": 4, "disagree": 0}, "on_each_pair's_order": {"agree": 3, "disagree": 0, "too_close_to_tell": 3}, "mean_difference": -0.12, "mean_absolute_difference_as_percent_of_the_mean_size": 0.1, "mean_absolute_difference_in_changes_between_members_as_percent_of_their_mean_size": 9.4}}}, {"quantity": "shift of the named atom's line from the free molecule's, in eV", "methods_and_checks": ["Plane-wave PAW DFT in VASP 6.6.1, as the difference of total energies with and without a core hole, corrected on a surface for the hole's periodic images. Each functional takes the same structure, which r²SCAN+rVV10 in our DFT code relaxed, mostly from a learned potential's proposal. Each element's binding energies are tied to one measured line, so the functionals' agreement on their size shows little, and it's their changes between members that test them. The runs have a frozen core, and on our test molecules r²SCAN's 2p shifts of Al, Si, P and S were on average 6 to 7% larger than all-electron PySCF's, by up to 0.6 eV, and some metals' were off by as large a share or more. A small shift whose initial- and final-state parts nearly cancel can be off by a larger one. A member with unlike atoms of an element gives the sort that its note names. Unless the quantity names an element, that atom can be of another element from one member to the next, as the one that binds comes first. Outside metals each face has its own zero, its vacuum level, so a change of binding energy between faces includes that of their potentials, and spectra wouldn't show it as it stands. Members can differ in their site and coverage, and their own records have the known errors."], "members": [{"member": "SiH2Cl2", "note": "2p3/2 of Si in ClH2Si, bonded to 2 H and Cl, and to Si of the surface; counted from free SiH2Cl2's Si bonded to 2 H and 2 Cl; its sort is unchecked against measurements", "r²SCAN": -2.82, "HSE06": -2.83, "PBEsol": -2.82}, {"member": "SiH2I2", "note": "2p3/2 of Si in H2ISi, bonded to 2 H and I, and to Si of the surface; counted from free SiH2I2's Si bonded to 2 H and 2 I; its own record has a doubt; its sort is unchecked against measurements. Its energy was slow to settle, probably as electrons drifted into a level that the hole pulls down, so every functional's value may include some or all of that transfer.", "r²SCAN": -1.96, "HSE06": -1.93, "PBEsol": -2.03}, {"member": "SiH2(NEt2)2", "note": "2p3/2 of Si in C4H12NSi, bonded to 2 H and N, and to Si of the surface; counted from free SiH2(NEt2)2's Si bonded to 2 H and 2 N; its sort is unchecked against measurements", "r²SCAN": 0.04, "HSE06": 0.04, "PBEsol": -0.01}, {"member": "SiH2(NHtBu)2", "note": "2p3/2 of Si in C8H21N2Si, bonded to H and 2 N, and to Si of the surface; counted from free SiH2(NHtBu)2's Si bonded to 2 H and 2 N; its sort is unchecked against measurements", "r²SCAN": -0.06, "HSE06": -0.05, "PBEsol": -0.13}], "agreement": {"margin": 0.1, "all methods": {"on_each_member's_sign": {"agree": 2, "disagree": 0, "too_close_to_tell": 2}, "on_each_pair's_order": {"agree": 5, "disagree": 0, "too_close_to_tell": 1}}, "HSE06 against r²SCAN": {"on_each_member's_sign": {"agree": 2, "disagree": 0, "too_close_to_tell": 2}, "on_each_pair's_order": {"agree": 5, "disagree": 0, "too_close_to_tell": 1}, "mean_difference": 0.0075, "mean_absolute_difference_as_percent_of_the_mean_size": 1.0, "mean_absolute_difference_in_changes_between_members_as_percent_of_their_mean_size": 1.2}, "PBEsol against r²SCAN": {"on_each_member's_sign": {"agree": 2, "disagree": 0, "too_close_to_tell": 2}, "on_each_pair's_order": {"agree": 5, "disagree": 0, "too_close_to_tell": 1}, "mean_difference": -0.0475, "mean_absolute_difference_as_percent_of_the_mean_size": 3.9, "mean_absolute_difference_in_changes_between_members_as_percent_of_their_mean_size": 2.2}}}, {"quantity": "shift from the substrate's own line, of a surface atom that the species has changed, in eV", "methods_and_checks": ["Plane-wave PAW DFT in VASP 6.6.1, as the difference of total energies with and without a core hole, corrected on a surface for the hole's periodic images. Each functional takes the same structure, which r²SCAN+rVV10 in our DFT code relaxed, mostly from a learned potential's proposal. Each element's binding energies are tied to one measured line, so the functionals' agreement on their size shows little, and it's their changes between members that test them. The runs have a frozen core, and on our test molecules r²SCAN's 2p shifts of Al, Si, P and S were on average 6 to 7% larger than all-electron PySCF's, by up to 0.6 eV, and some metals' were off by as large a share or more. A small shift whose initial- and final-state parts nearly cancel can be off by a larger one. A member with unlike atoms of an element gives the sort that its note names. Unless the quantity names an element, that atom can be of another element from one member to the next, as the one that binds comes first. Outside metals each face has its own zero, its vacuum level, so a change of binding energy between faces includes that of their potentials, and spectra wouldn't show it as it stands. Members can differ in their site and coverage, and their own records have the known errors."], "members": [{"member": "SiH2Cl2", "note": "2p3/2 of surface Si bonded to 3 Si, and to Cl of the species; its sort is unchecked against measurements", "r²SCAN": 0.86, "HSE06": 0.87, "PBEsol": 0.78}, {"member": "SiH2I2", "note": "2p3/2 of surface Si bonded to 3 Si, and to Si of the species; its sort is unchecked against measurements", "r²SCAN": 0.39, "HSE06": 0.42, "PBEsol": 0.36}, {"member": "SiH2(NEt2)2", "note": "2p3/2 of surface Si bonded to 3 Si, and to N of the species; the mean of 1 at 0.32 and 1 at 0.89 in r²SCAN; its sort is unchecked against measurements", "r²SCAN": 0.61, "HSE06": 0.62, "PBEsol": 0.55}, {"member": "SiH2(NHtBu)2", "note": "2p3/2 of surface Si bonded to 3 Si, and to N of the species; its sort is unchecked against measurements", "r²SCAN": 0.73, "HSE06": 0.77, "PBEsol": 0.67}], "agreement": {"margin": 0.1, "all methods": {"on_each_member's_sign": {"agree": 4, "disagree": 0}, "on_each_pair's_order": {"agree": 5, "disagree": 0, "too_close_to_tell": 1}}, "HSE06 against r²SCAN": {"on_each_member's_sign": {"agree": 4, "disagree": 0}, "on_each_pair's_order": {"agree": 5, "disagree": 0, "too_close_to_tell": 1}, "mean_difference": 0.0225, "mean_absolute_difference_as_percent_of_the_mean_size": 3.5, "mean_absolute_difference_in_changes_between_members_as_percent_of_their_mean_size": 7.2}, "PBEsol against r²SCAN": {"on_each_member's_sign": {"agree": 4, "disagree": 0}, "on_each_pair's_order": {"agree": 6, "disagree": 0}, "mean_difference": -0.0575, "mean_absolute_difference_as_percent_of_the_mean_size": 8.9, "mean_absolute_difference_in_changes_between_members_as_percent_of_their_mean_size": 9.8}}}, {"quantity": "N 1s binding energy from the clean face's vacuum level, in eV", "methods_and_checks": ["Plane-wave PAW DFT in VASP 6.6.1, as the difference of total energies with and without a core hole, corrected on a surface for the hole's periodic images. Each functional takes the same structure, which r²SCAN+rVV10 in our DFT code relaxed, mostly from a learned potential's proposal. Each element's binding energies are tied to one measured line, so the functionals' agreement on their size shows little, and it's their changes between members that test them. The runs have a frozen core, and on our test molecules r²SCAN's 2p shifts of Al, Si, P and S were on average 6 to 7% larger than all-electron PySCF's, by up to 0.6 eV, and some metals' were off by as large a share or more. A small shift whose initial- and final-state parts nearly cancel can be off by a larger one. A member with unlike atoms of an element gives the sort that its note names. Unless the quantity names an element, that atom can be of another element from one member to the next, as the one that binds comes first. Outside metals each face has its own zero, its vacuum level, so a change of binding energy between faces includes that of their potentials, and spectra wouldn't show it as it stands. Members can differ in their site and coverage, and their own records have the known errors."], "members": [{"member": "SiH2(NEt2)2", "note": "1s of N in C4H10N, bonded to 2 C, and to Si of the surface; its sort is unchecked against measurements", "r²SCAN": 402.86, "HSE06": 402.81, "PBEsol": 402.97}, {"member": "SiH2(NHtBu)2", "note": "1s of N in C8H21N2Si, bonded to H, C and Si, and to Si of the surface; its sort is unchecked against measurements", "r²SCAN": 404.73, "HSE06": 404.78, "PBEsol": 404.68}], "agreement": {"margin": 0.1, "all methods": {"on_each_member's_sign": {"agree": 2, "disagree": 0}, "on_each_pair's_order": {"agree": 1, "disagree": 0}}, "HSE06 against r²SCAN": {"on_each_member's_sign": {"agree": 2, "disagree": 0}, "on_each_pair's_order": {"agree": 1, "disagree": 0}, "mean_difference": 0.0, "mean_absolute_difference_as_percent_of_the_mean_size": 0.0, "mean_absolute_difference_in_changes_between_members_as_percent_of_their_mean_size": 5.3}, "PBEsol against r²SCAN": {"on_each_member's_sign": {"agree": 2, "disagree": 0}, "on_each_pair's_order": {"agree": 1, "disagree": 0}, "mean_difference": 0.03, "mean_absolute_difference_as_percent_of_the_mean_size": 0.0, "mean_absolute_difference_in_changes_between_members_as_percent_of_their_mean_size": 8.6}}}, {"quantity": "C 1s binding energy from the clean face's vacuum level, in eV", "methods_and_checks": ["Plane-wave PAW DFT in VASP 6.6.1, as the difference of total energies with and without a core hole, corrected on a surface for the hole's periodic images. Each functional takes the same structure, which r²SCAN+rVV10 in our DFT code relaxed, mostly from a learned potential's proposal. Each element's binding energies are tied to one measured line, so the functionals' agreement on their size shows little, and it's their changes between members that test them. The runs have a frozen core, and on our test molecules r²SCAN's 2p shifts of Al, Si, P and S were on average 6 to 7% larger than all-electron PySCF's, by up to 0.6 eV, and some metals' were off by as large a share or more. A small shift whose initial- and final-state parts nearly cancel can be off by a larger one. A member with unlike atoms of an element gives the sort that its note names. Unless the quantity names an element, that atom can be of another element from one member to the next, as the one that binds comes first. Outside metals each face has its own zero, its vacuum level, so a change of binding energy between faces includes that of their potentials, and spectra wouldn't show it as it stands. Members can differ in their site and coverage, and their own records have the known errors."], "members": [{"member": "SiH2(NEt2)2", "note": "1s of C in C4H10N, bonded to 2 H, N and C; its sort is unchecked against measurements", "r²SCAN": 290.48, "HSE06": 290.46, "PBEsol": 290.46}, {"member": "SiH2(NHtBu)2", "note": "1s of C in C8H21N2Si, bonded to N and 3 C; the mean of 1 at 291.58 and 1 at 291.60 in r²SCAN; its sort is unchecked against measurements", "r²SCAN": 291.59, "HSE06": 291.64, "PBEsol": 291.58}], "agreement": {"margin": 0.1, "all methods": {"on_each_member's_sign": {"agree": 2, "disagree": 0}, "on_each_pair's_order": {"agree": 1, "disagree": 0}}, "HSE06 against r²SCAN": {"on_each_member's_sign": {"agree": 2, "disagree": 0}, "on_each_pair's_order": {"agree": 1, "disagree": 0}, "mean_difference": 0.015, "mean_absolute_difference_as_percent_of_the_mean_size": 0.0, "mean_absolute_difference_in_changes_between_members_as_percent_of_their_mean_size": 6.3}, "PBEsol against r²SCAN": {"on_each_member's_sign": {"agree": 2, "disagree": 0}, "on_each_pair's_order": {"agree": 1, "disagree": 0}, "mean_difference": -0.015, "mean_absolute_difference_as_percent_of_the_mean_size": 0.0, "mean_absolute_difference_in_changes_between_members_as_percent_of_their_mean_size": 0.9}}}]}